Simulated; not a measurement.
{"formula": "Sc6Mg5Sn", "space_group": "Cmmm", "property": "magnetic ground state among collinear orders", "method": {"name": "r²SCAN", "program": "dft", "known_error": "On metals with no moment on V to Ni or in an f shell in our tests, it told rightly whether a magnet has a net moment or is an antiferromagnet in 4 of 7, gave moments to 7 of 18 that have no magnetic order, and made weak magnets' moments several times too large. Its competing phases and elements may have used any of our builds. Put on one zero, their energies agreed within 0.13 meV per atom in nine of ten, but about one magnetic run in fifty ended in another state."}, "notes": ["The moments are spins alone, and a site's is that within a sphere whose radius is about 0.4 of its atom's shortest bond.", "A label such as Sc1 counts that element's sites, in the structure's order.", "The values with spin–orbit coupling rest on a further run, with no atom moved and the spins started along c. All the others leave it out."], "caution": "Some of these results are doubtful; see the notes after them.", "values": {"magnetic_order": "antiferromagnetic", "kind_of_order_is_decided_in_this_method": true, "net_moment_μB_per_formula_unit": 0.0, "site_moments_μB": {"Sc1": [0.32, -0.32], "Sc2": [0.17, -0.17]}, "with_spin_orbit": {"sizes_of_spin_moments_μB": {"Sc": {"from": 0.17, "to": 0.32}}}, "without_it_on_the_same_k_points": {"sizes_of_spin_moments_μB": {"Sc": {"from": 0.17, "to": 0.32}}}, "list_of_orders": [{"order": "spins opposed in none of the Sc1–Sc1 pairs at 3.54 Å and all at 3.56 Å (0.3 μB on only 1/3 of the Sc)", "energy_meV_per_magnetic_atom": -4.7}, {"order": "spins opposed in none of the Sc2–Sc2 pairs at 3.53 Å, none of the Sc1–Sc1 pairs at 3.54 Å, none at 3.56 Å, none of the Sc2–Sc2 pairs at 3.57 Å and half of the Sc1–Sc2 pairs at 3.58 Å", "energy_meV_per_magnetic_atom": -3.7}, {"order": "spins opposed in all of the Sc2–Sc2 pairs at 3.53 Å, all of the Sc1–Sc1 pairs at 3.54 Å, all at 3.56 Å, all of the Sc2–Sc2 pairs at 3.57 Å and none of the Sc1–Sc2 pairs at 3.58 Å (0.2 μB on only 1/3 of the Sc)", "energy_meV_per_magnetic_atom": -1.9}, {"order": "parallel spins (0.2 μB on only 1/3 of the Sc)", "energy_meV_per_magnetic_atom": 0}]}, "structure": {"cell": {"a": 5.077, "b": 15.25, "c": 7.081}, "sites": [["Sc", "4k", 0, 0, 0.2512], ["Sc", "8n", 0, 0.3335, 0.2487], ["Mg", "2b", 0.5, 0, 0], ["Mg", "4i", 0, 0.166, 0], ["Mg", "4j", 0, 0.1716, 0.5], ["Sn", "2c", 0.5, 0, 0.5]], "relaxed_in": "r²SCAN", "starting_structure": "a calculated one from the Alexandria database"}, "ground_state": {"method": "r²SCAN", "program": "dft", "energy_above_hull_meV_per_atom": 15}, "notes_on_the_results": {"notes": ["By their coarse meshes of k-points, the list's energies can be several meV off.", "Spins are opposed in all of the Sc2–Sc2 pairs at 3.52 Å and in none of the Sc1–Sc1 pairs at 3.52 Å. DFT often gives a metal weak moments that the real one lacks, so this one's may not be real.", "This is the lowest state found from 13 collinear starts. The list's distances and energies, per Sc, are from rougher runs with fewer k-points, on the structure relaxed from parallel spins. The order that ends lowest has all of Sc2–Sc2 at 3.53 Å, none of Sc1–Sc1 at 3.54 Å, all at 3.56 Å, none of Sc2–Sc2 at 3.57 Å and half of Sc1–Sc2 at 3.58 Å opposed. With the two compared states relaxed and with the full k-points, this state lies 5.4 meV per Sc below parallel spins. The list leaves out further states, from −1.3 up.", "In its magnetic order, a distortion strains the crystal by up to 1.4% and shifts atoms by up to 0.02 Å, which is averaged out in the structure that is given."]}}